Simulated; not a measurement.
{"formula": "Cu2InAlSe4", "space_group": "I-4", "property": "electric field gradients and quadrupole couplings", "method": {"name": "r²SCAN", "program": "dft", "known_error": "In our tests on 74 crystals, 83 quadrupole couplings of various elements lay typically 10% from the measured ones, and within 25% four times in five, though small ones can be far off."}, "notes": ["The gradients are for atoms at rest. Vzz is the tensor's principal value of largest size. A coupling is the size of eQVzz/h, for the isotope's tabulated quadrupole moment Q (Stone, IAEA, INDC(NDS)-0833, 2021). A site's number counts its element's sites in the structure's order.", "Spin–orbit coupling is left out, which can move the gradients at and beside In. In our tests it moved some heavy elements' by next to nothing, and Bi's in Bi₂Se₃ by over half.", "The remaining notes are on the crystal's structure and ground state.", "r²SCAN puts Cu's and Ag's filled d levels too high, so such a compound's gap is typically 0.6 to 1.1 eV too narrow, and can close."], "caution": "Some of these results are doubtful; see the notes after them.", "values": {"sites": {"Cu1": {"Vzz_1e21_V_per_m2": -0.31, "asymmetry": 0.0, "Vzz_axis": "along c", "isotope": "63Cu", "quadrupole_coupling_size_MHz": 1.65, "highest_NQR_line_MHz": 0.823}, "Cu2": {"Vzz_1e21_V_per_m2": 1.25, "asymmetry": 0.0, "Vzz_axis": "along c", "isotope": "63Cu", "quadrupole_coupling_size_MHz": 6.65, "highest_NQR_line_MHz": 3.32}, "In": {"Vzz_1e21_V_per_m2": -1.29, "asymmetry": 0.0, "isotope": "115In", "quadrupole_coupling_size_MHz": 24.1, "highest_NQR_line_MHz": 4.01}, "Al": {"Vzz_1e21_V_per_m2": 0.17, "asymmetry": 0.0, "isotope": "27Al", "quadrupole_coupling_size_MHz": 0.603, "highest_NQR_line_MHz": 0.181}, "Se": {"Vzz_1e21_V_per_m2": -12.8, "asymmetry": 0.87}}}, "structure": {"cell": {"a": 5.697, "c": 11.362}, "sites": [["Cu", "2a", 0, 0, 0], ["Cu", "2c", 0, 0.5, 0.25], ["In", "2b", 0, 0, 0.5], ["Al", "2d", 0, 0.5, 0.75], ["Se", "8g", 0.2337, 0.2369, 0.8681]], "relaxed_in": "r²SCAN", "starting_structure": "a calculated one from the Materials Project"}, "ground_state": {"method": "r²SCAN", "program": "dft", "energy_above_hull_meV_per_atom": 4, "magnetic_order": "none"}, "notes_on_the_results": {"notes": ["By Löwdin's projections, Cu1's d orbitals hold 9.84 electrons, and dxy + dx²−y² − (dxz + dyz)/2 − dz² is +0.02, with z along the axis of Vzz; Cu2's d orbitals hold 9.85 electrons, and dxy + dx²−y² − (dxz + dyz)/2 − dz² is 0.00, with z along the axis of Vzz. These counts move charge from anions to cations, so they compare only between sites with like neighbours, and to about 0.03 electron. A positive imbalance makes Vzz more positive, but uneven p orbitals, which aren't counted, often outweigh it.", "Where the asymmetry is near 1, Vzz's sign and axis say little."]}, "run_times": {"this_property": ["r²SCAN single point with electric field gradients (8 atoms, 200 k-points): 22 s on 4 vCPUs (Intel Xeon).", "r²SCAN single point (8 atoms, 200 k-points): 34 s on 4 vCPUs (Intel Xeon).", "Together these used 3.7 vCPU-minutes."]}}